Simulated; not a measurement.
{"formula": "VCoRhPt", "space_group": "Pmmm", "property": "relaxed structure and formation energy", "method": {"name": "r²SCAN", "program": "dft", "known_error": "On magnetic metals in our tests, it missed measured formation enthalpies by 0.08 eV per atom and volumes by 2% on average. Its competing phases and elements may have used any of our builds. Put on one zero, their energies agreed within 0.13 meV per atom in nine of ten, but about one magnetic run in fifty ended in another state."}, "notes": ["A learned potential took the relaxation's first steps, and DFT finished it. No distortion of lower symmetry was looked for, except any that an order of spins or orbitals brings, so the crystal may be unstable against one.", "The values with spin–orbit coupling rest on a further run, with no atom moved and the spins started along c. All the others leave it out.", "The hull is built from a list of measured and predicted phases of these elements, in the same method. Most of those were relaxed by a learned potential and then loosely by DFT, which in a few left the potential's cell as it was.", "In our tests the cohesive energies of 22 transition metals missed by 0.4 eV per atom on average, and a compound carries its elements' errors in proportion.", "The states at the Fermi level are averaged over about 0.1 eV.", "Our list of phases has no other structure of this formula, so none was compared.", "r²SCAN puts the magnetic metals Cr, Fe and Co too low in energy beside many of their compounds, so one that has been made can seem unstable, most of all where that element is among its competing phases. In our tests, the formation energies of CoSb, Co₂P, Zr₂Co, HfCo₂, FeGe, FeSi and Cr₃Si lay about 0.1 to 0.2 eV per atom above measured ones, but those of Pt's alloys with Cr or Fe (CrPt₃, FePt, FePt₃ and Fe₃Pt) lay about as far below.", "r²SCAN can give a metal moments that are too large, or that the real one lacks, and can choose the wrong order."], "structure": {"cell": {"a": 3.675, "b": 3.796, "c": 3.827}, "sites": [["V", "1a", 0, 0, 0], ["Co", "1g", 0, 0.5, 0.5], ["Rh", "1f", 0.5, 0.5, 0], ["Pt", "1d", 0.5, 0, 0.5]], "relaxed_in": "r²SCAN", "before_relaxation": {"source": "a calculated one from the Alexandria database", "space_group": "Pmmm", "cell": {"a": 3.71, "b": 3.763, "c": 3.846}, "sites": [["V", "1a", 0, 0, 0], ["Co", "1g", 0, 0.5, 0.5], ["Rh", "1f", 0.5, 0.5, 0], ["Pt", "1d", 0.5, 0, 0.5]]}}, "values": {"formation_energy_eV_per_atom": -0.396, "energy_above_hull_meV_per_atom": 13, "cohesive_energy_eV_per_atom": 5.53, "band_gap_eV": 0.0, "states_at_fermi_level_per_eV_per_atom": 0.68, "unenhanced_sommerfeld_coefficient_mJ_per_K2_per_mol_of_atoms": 1.61, "density_g_per_cm3": 12.69, "volume_Å3_per_atom": 13.34, "magnetic_order": "ferrimagnetic", "kind_of_order_is_decided_in_this_method": true, "net_moment_μB_per_formula_unit": 0.78, "formation_energy_with_spin_orbit_eV_per_atom": -0.393, "band_gap_with_spin_orbit_eV": 0.0, "states_at_fermi_level_with_spin_orbit_per_eV_per_atom": 0.69, "dimensions_of_bonding": 3, "is_polar": false, "nearest_neighbours_Å": {"Co–Pt": 2.64, "V–Rh": 2.64}, "neighbours": {"V": "4 Rh at 2.64 Å, 4 Pt at 2.65 Å and 4 Co at 2.69 Å [cuboctahedron]", "Co": "4 Pt at 2.64 Å, 4 Rh at 2.65 Å and 4 V at 2.69 Å [cuboctahedron]", "Rh": "4 V at 2.64 Å, 4 Co at 2.65 Å and 4 Pt at 2.69 Å [cuboctahedron]", "Pt": "4 Co at 2.64 Å, 4 V at 2.65 Å and 4 Rh at 2.69 Å [cuboctahedron]"}, "shortest_distances_of_other_pairs_Å": {"V–V": 3.67, "Co–Co": 3.67, "Rh–Rh": 3.67, "Pt–Pt": 3.67}, "lowest_mixture_of_other_formulas": [{"formula": "V2Rh5Pt", "space_group": "Amm2", "share_of_atoms": 0.4, "formation_energy_eV_per_atom": -0.453, "structure_is_from": "OQMD"}, {"formula": "Co", "share_of_atoms": 0.25}, {"formula": "VPt", "space_group": "Pmma", "share_of_atoms": 0.2, "formation_energy_eV_per_atom": -0.678, "structure_is_from": "the Materials Project"}, {"formula": "VPt2", "space_group": "Immm", "share_of_atoms": 0.15, "formation_energy_eV_per_atom": -0.615, "structure_is_from": "the Materials Project"}], "energy_above_that_mixture_meV_per_atom": 13}, "notes_on_the_results": {"notes": ["The formation energy is relative to bcc V, ferromagnetic fcc Co (lower in r²SCAN than its usual form), fcc Rh and fcc Pt."]}, "run_times": {"relaxation_and_ground_state": ["The learned potential PET-OMat, first guess at the structure, which DFT may not use (4 atoms): 12 s on 4 vCPUs (AMD EPYC).", "r²SCAN single point, 2 runs (spin-polarised): 40 s (8 atoms, 320 k-points, light settings) and 61 s (4 atoms, 180 k-points) on 4 vCPUs (AMD EPYC).", "r²SCAN relaxation, 4 runs (spin-polarised): from 11 s (4 atoms, 686 k-points, 6 steps) to 33 s (8 atoms, 900 k-points, 4 steps) on 16 vCPUs (AMD EPYC), summing to 99 s.", "r²SCAN single point, 17 runs (light settings): from 7 s (4 atoms, 588 k-points) to 29 s (8 atoms, 320 k-points, spin-polarised) on 4 vCPUs, summing to 4.8 min.", "r²SCAN single point (8 atoms, 900 k-points, spin-polarised): 26 s on 16 vCPUs (AMD EPYC).", "r²SCAN single point with band energies (4 atoms, 4,004 k-points, bands at 615 k-points, spin-polarised): 15 s on 16 vCPUs (AMD EPYC).", "r²SCAN single point with density of states (4 atoms, 2,662 k-points, spin-polarised): 16 s on 16 vCPUs (AMD EPYC).", "r²SCAN+SOC single point with density of states (4 atoms, 2,662 k-points): 38 s on 16 vCPUs (AMD EPYC).", "Together these used 79 vCPU-minutes."]}}